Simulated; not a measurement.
{"formula": "SrBiCuSe3", "space_group": "P2_1/m", "property": "refractive index and optical absorption", "method": {"name": "r²SCAN with spin–orbit coupling, by independent particles, with the shift that would give HSE06's gap without the coupling, and without excitons, local fields or phonons", "program": "dft", "known_error": "In our tests it missed 15 measured gaps of compounds of Tl, Pb or Bi by 0.4 eV on average, mostly too low, and eight refractive indices were 4% too high."}, "notes": ["Each transition is smeared by 0.1 eV, which limits how well an onset is placed.", "The remaining notes are on the crystal's structure and ground state.", "The ground state's two gaps alone don't show whether spin–orbit coupling has inverted the bands.", "r²SCAN+rVV10 puts Cu's and Ag's filled d levels too high, so such a compound's gap is typically 0.6 to 1.1 eV too narrow, and can close.", "With spin–orbit coupling a gap in r²SCAN+rVV10 is usually too narrow, unless the bands are inverted, so it needn't be nearer the real one than the gap without."], "caution": "Some of these results are doubtful; see the notes after them.", "structure": {"cell": {"a": 8.704, "b": 4.108, "c": 8.971, "beta": 102.7}, "sites": [["Sr", "2e", 0.1774, 0.25, 0.2408], ["Bi", "2e", 0.6671, 0.25, 0.1624], ["Cu", "2e", 0.0724, 0.25, 0.5751], ["Se", "2e", 0.1025, 0.25, 0.8668], ["Se", "2e", 0.5707, 0.25, 0.8261], ["Se", "2e", 0.7842, 0.25, 0.4894]], "relaxed_in": "r²SCAN+rVV10", "starting_structure": "a calculated one from the Alexandria database"}, "values": {"refractive_index_at_long_wavelengths": 3.1, "electronic_permittivity": 9.59, "refractive_index_at_589_nm": 3.66, "refractive_index_at_589_nm_by_polarisation": {"at 16° from a": 3.5, "along b": 3.71, "at 28° from c": 3.77}, "birefringence_at_long_wavelengths": 0.193, "birefringence_at_589_nm": 0.264, "abbe_number": null, "onset_of_direct_absorption_at_1_per_μm_eV": 1.32, "onset_above_band_gap_eV": 0.36, "onset_of_direct_absorption_at_10_per_μm_eV": 2.1, "direct_absorption_at_589_nm_per_μm": 10, "efficiency_of_an_ideal_solar_cell_0.5_μm_thick_by_direct_absorption_percent": 23.7}, "ground_state": {"method": "r²SCAN+rVV10", "program": "dft", "energy_above_hull_meV_per_atom": 25, "magnetic_order": "none"}, "notes_on_the_results": {"notes": ["Every transition is moved up by 0.60 eV, which without the coupling would make the least direct gap 1.59 eV, as in HSE06. The coupling narrows r²SCAN's least direct gap by 0.60 eV, to 0.38 eV, which the shift makes 0.99 eV. It narrows r²SCAN's band gap by 0.60 eV, and the same change turns the 1.56 eV in HSE06 into 0.95 eV.", "Direct absorption that is under 1 per μm, but can still matter in a thick piece, begins at the least direct gap of 0.99 eV.", "Some polarisation reaches 1 per μm at 1.29 eV, and at 1.50 eV all of them do, a spread of 0.21 eV. The first polarisation lies along b and the last at 21° from a, 90° apart.", "Up to 8 eV, the mean ε₂, smoothed by 0.1 eV, has a peak of 12 at 4.6 eV.", "Light of 589 nm lies above the direct gap, so the index there is the real part of a complex one, which we haven't tested and which can change fast with the wavelength. The mean index rises by 0.2025 from 656 to 486 nm, for an Abbe number of 13.1, which doesn't count, since the crystal absorbs at or near those wavelengths.", "Sunlight (AM1.5G) offers 50.7 mA/cm² above the band gap of 0.95 eV, of which a film 500 nm thick on a mirror, with no reflection at its front, absorbs 39.0. With only the radiative loss of a perfect absorber with that gap, a film's efficiency would be 23.7%. That is as uncertain as the absorption near the edge.", "Without the coupling, by the same functional and shift, absorption would reach 1 per μm at 2.21 eV, which is 0.65 eV above its band gap of 1.56 eV; the spread between polarisations would be 0.22 eV; at 589 nm the absorption would be 0.56 per μm and the index 3.34; a film's efficiency would be 15.3%.", "The shift exceeds the unshifted direct gap with the coupling, so the strength of the absorption near the edge is uncertain."]}, "run_times": {"this_property": ["r²SCAN single point, 2 runs (12 atoms): 13 s (36 k-points) and 31 s (140 k-points) on 4 vCPUs (AMD EPYC).", "r²SCAN single point with band energies (12 atoms, 36 k-points, bands at 73 k-points): 12 s on 16 vCPUs (AMD EPYC).", "r²SCAN single point with band energies (12 atoms, 36 k-points, bands at 17 k-points): 19 s on 4 vCPUs (AMD EPYC).", "HSE06 single point with band energies (12 atoms, 48 k-points, bands at 4 k-points): 53 s on 16 vCPUs (AMD EPYC).", "r²SCAN+SOC single point with band energies (12 atoms, 36 k-points, with a search for the band edges over many further k-points): 21 s on 16 vCPUs (AMD EPYC).", "r²SCAN+SOC ground state and band symmetries (12 atoms, 96 k-points): 2.3 min on 16 vCPUs (AMD EPYC).", "r²SCAN+SOC single point with independent-particle optics (12 atoms, 108 k-points, 864-point k-mesh for the optics, 134 empty bands): 32 min on 32 vCPUs (AMD EPYC).", "r²SCAN single point with independent-particle optics (12 atoms, 108 k-points, 864-point k-mesh for the optics, 67 empty bands): 2.5 min on 16 vCPUs (AMD EPYC).", "r²SCAN single point with independent-particle optics (12 atoms, 60 k-points, 67 empty bands, k·p interpolation between the k-points): 13 min on 4 vCPUs (AMD EPYC).", "Together these used 20 vCPU-hours."]}}